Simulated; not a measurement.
{"formula": "CuNb(PO4)2", "space_group": "P2_1/m", "property": "Bader charges", "method": {"name": "r²SCAN, with Bader's analysis of the density", "program": "our DFT code", "known_error": "In our tests on over 100 crystals, our DFT code's and VASP's mean charges of an element differed by 0.01 e in the median, and by about 0.3 e at most, in perchlorates, where our DFT code's match a calculation with all the electrons."}, "notes": ["Sites are numbered by element in the order of the structure's list, and are given only where an element's atoms differ by 0.05 e or more.", "A Bader charge is not an oxidation state: in a salt it's usually smaller, and in an alloy it also counts how the atoms share the space.", "Our own script averages the atoms' charges, and gives any maximum of the density on a bond between two like atoms of a non-metal or metalloid to those atoms.", "The remaining notes are on the crystal's structure and ground state.", "r²SCAN binds monovalent Cu in oxides too weakly against divalent Cu and the metal, by about 0.1 eV for each Cu atom in our test against measurement. So it makes Cu₂O unstable against CuO and Cu, though the real one is stable.", "r²SCAN puts Cu's and Ag's filled d levels too high, so such a compound's gap is typically 0.8 to 1.5 eV too narrow, and can close."], "structure": {"cell": {"a": 5.084, "b": 6.066, "c": 9.728, "beta": 91.79}, "sites": [["Cu", "2e", 0.0981, 0.25, 0.215], ["Nb", "2e", 0.4228, 0.25, 0.7249], ["P", "2e", 0.5772, 0.25, 0.4063], ["P", "2e", 0.8458, 0.25, 0.9072], ["O", "2e", 0.1212, 0.25, 0.8439], ["O", "2e", 0.2838, 0.25, 0.3878], ["O", "2e", 0.649, 0.25, 0.563], ["O", "2e", 0.8623, 0.25, 0.0594], ["O", "4f", 0.2909, 0.5432, 0.6572], ["O", "4f", 0.3223, 0.5582, 0.1593]], "relaxed_in": "r²SCAN", "starting_structure": "a calculated one from the Alexandria database"}, "values": {"mean_charges_e": {"Cu": 0.93, "Nb": 2.85, "P": 3.87, "O": -1.44}, "charges_of_unlike_sites_e": {"O1": -1.43, "O2": -1.49, "O3": -1.42, "O4": -1.5, "O5": -1.43, "O6": -1.42}, "mean_basin_volumes_Å3": {"Cu": 12.4, "Nb": 9.8, "P": 2.8, "O": 15.2}}, "ground_state": {"method": "r²SCAN", "program": "our DFT code", "energy_above_hull_meV_per_atom": 81, "magnetic_order": "none"}, "run_times": {"this_property": ["Our DFT code, r²SCAN single point with Bader charges (24 atoms, 120 k-points): 24 s on 16 vCPUs (AMD EPYC)."]}}